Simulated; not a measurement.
{"formula": "CaTe2O5", "space_group": "P2_1/c", "property": "the electronic and static permittivities, Born charges and optical vibrations at Γ", "method": {"name": "the dielectric response, starting from the crystal as relaxed in revPBE", "program": "our DFT code", "run_in": "revPBE", "as_run": ["Our DFT code calculated the response to a field and the vibrations at Γ by perturbation theory in revPBE, for the relaxed crystal."], "by_quantity": ["birefringence: revPBE, of the electrons alone, at long wavelengths; in size", "refractive index: revPBE, of the electrons alone, at long wavelengths"], "in_general": "Perturbation theory gives the electronic permittivity and, except in most magnets, the Born charges. Where it can't take the ground state's functional, another stands in. Harmonic vibrations give the ions' part. Against measurements, r²SCAN's electronic permittivity was typically 5% off (HSE06's 2%), at worst 31% high or 66% low, and the top frequency 3%. Across 120 crystals, r²SCAN's static permittivity was typically 4% off below 20, and 21% above. Our DFT code gives the electrons' response and force constants. A repeat uses VASP. Our own scripts take slopes where runs give only forces or Berry phases, impose symmetry and sum rules, find the modes, and apply Gonze and Lee's formulas."}, "notes": ["Our DFT code calculated the response to a field and the vibrations at Γ by perturbation theory in revPBE, for the relaxed crystal."], "structure": {"cell": {"a": 9.984, "b": 6.089, "c": 11.231, "beta": 112.54}, "sites": [["Ca", "4e", 0.04, 0.1882, 0.1452], ["Te", "4e", 0.2426, 0.6753, 0.2031], ["Te", "4e", 0.3518, 0.1317, 0.4844], ["O", "4e", 0.1142, 0.6444, 0.5743], ["O", "4e", 0.1157, 0.5295, 0.2658], ["O", "4e", 0.2215, 0.5004, 0.8324], ["O", "4e", 0.2181, 0.0856, 0.5856], ["O", "4e", 0.4615, 0.6152, 0.0794]], "relaxed_in": "revPBE", "starting_structure": "a measured one from the Crystallography Open Database"}, "values": {"electronic_permittivity": 3.4, "static_permittivity": 12.5, "refractive_index": 1.845, "birefringence": 0.197, "lowest_optical_vibration_at_Γ_in_cm⁻¹": 46, "highest_vibration_at_Γ_without_the_longitudinal_shift_in_cm⁻¹": 744, "highest_vibration_at_Γ_with_the_longitudinal_shift_in_cm⁻¹": 744}, "notes_on_the_results": {"notes": ["Electronic permittivity ε∞, with the ions held: 3.11 along b, and from 3.26 to 3.84 in the plane of a and c, with a mean of 3.40. Well below the gap and above the vibrations, the mean gives a refractive index of 1.845, and the birefringence is 0.197.", "Born charges in e, as means over directions, with their range over an element's sites: Ca +2.70, Te +3.24 to +3.36, O −2.19 to −1.60.", "Static permittivity, with the ions free and the cell held: 10.3 along b, and from 8.64 to 18.5 in the plane of a and c, with a mean of 12.5. Of the 9.08 that the ions add to the mean, 1.11 comes from the vibration at 210 cm⁻¹ (kinetic energy 72% Ca, 14% Te and 13% O), 0.97 from that at 48 cm⁻¹ (76% Te and 22% O) and 0.90 from that at 289 cm⁻¹ (75% O and 21% Te). The lowest vibration that adds 0.1 or more is at 48 cm⁻¹ (81% Te and 15% O), and adds 0.52. The polar vibrations' mean frequency, weighted by what each adds and taken over inverse squares, is 91 cm⁻¹.", "Optical vibrations at Γ, without the longitudinal shift, run from 46 to 744 cm⁻¹, and number 93. The lowest one's kinetic energy is 67% Te, 22% O and 10% Ca, and the highest one's 92% O. With the field that a long polar wave brings, the highest frequency in any direction is 744 cm⁻¹."]}, "run_times": {"this_calculation": ["Our DFT code, revPBE DFPT Γ-point phonons, permittivity and Born charges with their ground state (32 atoms, 16 k-points, 16-point k-mesh for the density and further k-points of its own for the field's response): 76 s on 16 vCPUs (AMD EPYC)."]}}